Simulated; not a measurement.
{"formula": "Sb2F13", "space_group": "P-1", "property": "band gap", "method": {"name": "HSE06, without phonons or spin–orbit coupling", "program": "dft"}, "notes": ["HSE06 exaggerates a metal's splitting of the spins, and can make a half-metal of one that really has no such gap, or no moments.", "The calculation keeps the crystal's symmetry, so it could miss a gap that needs orbitals or charges to order, or atoms to pair.", "The remaining notes are on the crystal's structure and ground state.", "The crystal's molecules are separate and have unpaired electrons, so the run could miss a gap that needs those to stay on their own molecules, or the molecules to distort or pair up.", "Without a U, r²SCAN+rVV10 can turn an insulating oxide or halide with moments into a metal.", "r²SCAN+rVV10 can give a metal moments that are too large, or that the real one lacks, and can choose the wrong order."], "caution": "Some of these results are doubtful; see the notes after them.", "structure": {"cell": {"a": 4.911, "b": 6.611, "c": 7.251, "alpha": 69.18, "beta": 83.11, "gamma": 69.82}, "sites": [["Sb", "2i", 0.1529, 0.1239, 0.7233], ["F", "1a", 0, 0, 0], ["F", "2i", 0.1171, 0.8658, 0.6901], ["F", "2i", 0.2387, 0.7107, 0.3475], ["F", "2i", 0.1566, 0.3646, 0.8033], ["F", "2i", 0.298, 0.2365, 0.4723], ["F", "2i", 0.4172, 0.5189, 0.0797], ["F", "2i", 0.5193, 0.9443, 0.84]], "relaxed_in": "r²SCAN+rVV10", "starting_structure": "a calculated one from the Materials Project"}, "values": {"band_gap_eV": 0.0, "gap_of_one_spin_eV": 6.89, "sizes_of_the_largest_moments_within_atomic_spheres_μB": {"F": 0.13}}, "ground_state": {"method": "r²SCAN+rVV10", "program": "dft", "energy_above_hull_meV_per_atom": 50, "band_gap_eV": 0.0, "band_gap_with_spin_orbit_eV": 0.0, "magnetic_order": "ferromagnetic", "kind_of_order_is_decided_in_this_method": false}, "notes_on_the_results": {"notes": ["The bands touch, cross or nearly do, so any gap is under 0.05 eV.", "The band edges aren't followed once the gap has closed, so how far the bands overlap or have crossed is unknown.", "It is a half-metal in HSE06: the majority spin has a gap of 6.89 eV, with the Fermi level about 0.7 eV above the gap's lower edge.", "In r²SCAN+rVV10 it is a half-metal too.", "The remaining notes are on the crystal's structure and ground state.", "The crystal's relaxation moved far from the starting structure."], "on_the_method": {"known_error": "In our tests HSE06 and r²SCAN disagreed on which magnets are half-metals, as on Co₂MnSi and Co₂FeSi, and we have no test of one spin's gap against measurement."}}, "run_times": {"this_property": ["HSE06 single point with band energies (15 atoms, 84 k-points, bands at 14 k-points, spin-polarised): 10 min on 16 vCPUs (AMD EPYC)."]}}